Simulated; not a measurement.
{"formula": "CsZnUTe3", "space_group": "Cmcm", "property": "effective masses", "method": {"name": "r²SCAN+rVV10 without spin–orbit coupling or phonons, as the bare bands' conductivity masses, averaged over each edge's carriers at 300 K", "program": "The DFT code and BoltzTraP2 26.3.1", "known_error": "We have no test on magnets or on f bands, whose masses depend strongly on the functional."}, "notes": ["A carrier's mass is the harmonic mean over directions.", "The distance to the next band is the least at one k-point, among the states within 0.1 eV of the edge.", "A density-of-states mass is that of one band with both spins which would hold as many carriers.", "The moments are held in their order, which a real crystal may have lost at 300 K. Another order, even of nearly the same energy, can halve or double a heavy mass.", "Values are capped at 50 mₑ. A heavier mass is only rough, and the interpolation's noise can make it far too light.", "In reality an actinide's 5f bands are much changed by spin–orbit coupling and by correlation, which are left out, so the figures for any edge that is made of them are only a rough guide.", "Coordinates of k are in the reciprocal axes of the conventional cell.", "The remaining notes are on the crystal's structure and ground state.", "A partly filled 5f shell has several states in r²SCAN, and a calculation can end in one that is up to 0.1 eV per atom above the lowest, with another gap and another ranking of the magnetic orders.", "The ground state's moments on uranium are the spins alone, without the orbital moments that spin–orbit coupling brings. The real moments on uranium, and their order, may be quite different, or they may vanish.", "The ground state's two gaps alone don't show whether spin–orbit coupling has inverted the bands.", "With spin–orbit coupling a gap in r²SCAN+rVV10 is usually too narrow, unless the bands are inverted, so it needn't be nearer the real one than the gap without.", "r²SCAN+rVV10 can choose the wrong magnetic order, or give one to a crystal that really has none."], "caution": "Some of these results are doubtful; see the notes after them.", "structure": {"cell": {"a": 4.474, "b": 16.673, "c": 11.96}, "sites": [["Cs", "4c", 0, 0.2579, 0.25], ["Zn", "4c", 0, 0.5413, 0.25], ["U", "4a", 0, 0, 0], ["Te", "4c", 0, 0.9427, 0.25], ["Te", "8f", 0, 0.3734, 0.5639]], "relaxed_in": "r²SCAN+rVV10", "starting_structure": "a calculated one from the Open Quantum Materials Database"}, "values": {"electron_mass_mₑ": 0.44, "electron_masses_by_direction_mₑ": {"along a": 0.17, "along c": 1.2, "along b": 5.3}, "electron_density_of_states_mass_mₑ": 0.6, "effective_density_of_conduction_states_at_300_K_per_cm3": 1.2e+19, "conduction_bottom_at": "zone-boundary point k = (0, 1, 0)", "distance_to_the_next_conduction_band_of_its_spin_eV": 0.14, "distance_to_the_conduction_bottom_of_the_other_spin_eV": 0.27, "hole_mass_mₑ": 1.6, "hole_masses_by_direction_mₑ": {"along a": 0.56, "along c": 8.3, "along b": "over 50"}, "hole_density_of_states_mass_mₑ": 2.3, "effective_density_of_valence_states_at_300_K_per_cm3": 8.8e+19, "valence_top_at": "zone-boundary point k = (0, 1, 0)", "distance_to_the_next_valence_band_of_its_spin_eV": 0.0, "distance_to_the_valence_top_of_the_other_spin_eV": 1.51}, "ground_state": {"method": "r²SCAN+rVV10", "program": "dft", "energy_above_hull_meV_per_atom": 0, "magnetic_order": "ferromagnetic", "kind_of_order_is_decided_in_this_method": false}, "notes_on_the_results": {"notes": ["Spin–orbit coupling, which is left out, takes much of r²SCAN+rVV10's gap, so the real masses may be far from these, and even several times lighter.", "Holes, whose edge lies at the zone-boundary point k = (0, 1, 0): 0.56 mₑ along a, 8.31 along c and 300 along b, with a harmonic mean of 1.58. Their density-of-states mass, that of one band with both spins which would hold as many carriers as all their valleys do, is 2.30 mₑ. At the edge's own wavevector, the next band of its spin lies 0.08 eV lower. Among the states within 0.1 eV of the edge, that vertical distance falls to zero. The other spin's edge lies about 1.51 eV lower.", "The gap of these bands, 0.34 eV, is well under HSE06's, 1.29, so a light band's mass is probably too light.", "The remaining notes are on the crystal's structure and ground state.", "The magnetic order is undecided, since the lowest states are too close to rank with confidence.", "In r²SCAN+rVV10, a gap as narrow as this crystal's is often half the real one, or less."]}, "run_times": {"this_property": ["r²SCAN+rVV10 single point with band energies, 6 runs (12 atoms, 120 k-points, spin-polarised): from 2.4 min (bands at 160 k-points) to 8.8 min (bands at 320 k-points) on 16 vCPUs, summing to 27 min.", "BoltzTraP2, band interpolation and Boltzmann transport (12 atoms, 12 bands, 538 irreducible k-points): 15 s on 4 vCPUs (AMD EPYC).", "Together these used 7.3 vCPU-hours."]}}